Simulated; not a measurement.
{"material": "In on AlP(110)", "family": "semiconductors under one contact", "design": {"semiconductor": "AlP", "face": "(110)", "contact": "In"}, "name": "In on AlP(110)", "semiconductor": "AlP", "semiconductor_face": "(110)", "contact": "In", "contact_structure": "body-centred tetragonal", "contact_space_group": "I4/mmm", "spin": "none, so any magnetic order is left out", "terminating_element": null, "segregated_element": null, "method": "Periodic cells of alternating semiconductor and contact, each with two interfaces and its own orientation of the contact, which takes the strain. The learned potential PET-MAD chose each cell's endings and arrangement. Our DFT code then relaxed all but the semiconductor's middle in r²SCAN (PAW, 480 eV). A barrier joins r²SCAN's Fermi level to the bulk's HSE06 band edges through the electrostatic potential in that middle, with spin–orbit coupling in the valence edge. It and the interface energy are means of the cell's two interfaces. The interface energy is against the bulk semiconductor and the strained contact, whose strain energy is the learned potential's, at the chemical potentials given, which are in the middle of any range that is left free, and against the pure element for any added atoms. That with no reservoir has each cell at the potentials that favour it least, of those that the two crystals allow. A relaxation has settled once its forces are under 0.12 eV/Å and the next step promises under 0.03 eV, or once they are under 0.35 eV/Å and two steps have gained under 0.03 eV.", "check_against_measurements": {"summary": "The calculated electron barriers were compared with 84 published values, for cleanly laid metals and a few silicides on 16 semiconductors, and their difference between two semiconductors under one contact was 0.42 eV off (root mean square), or 0.38 eV without two partly finished cases. Diamond, SiC, GaN and ZnO were then set aside, as their barriers had been 0.6 to 1.2 eV off in separate checks of changing the contact, and on the other eleven it was 0.30 eV off, against 0.58 eV for predicting none, with barriers that were 0.16 eV too low on average, and nearly 0.4 eV on ZnS, ZnTe and CdTe. The difference between two contacts on one III–V crystal was worse than predicting none, and so was that between two nitrides or other such compounds on Si or Ge. On Ge, counting a later comparison, six of the seven contacts that were calculated under 0.35 eV measure 0.49 to 0.60. The ordered alloys, InAs, GaSb, AlSb, AlP, BP, BAs, BeTe, CdSe, the polar faces of CdS, compound contacts on any of these but Si and Ge, hole barriers, interface energies and the effect of changing the face are unchecked.", "properties": {"electron barrier": {"bar": "missed, with an error in a change of 0.42 eV, against a bar of 0.40 and 1.50 for predicting no change, once two partly finished cases are counted", "least_change_taken_as_resolved": "0.45 eV"}}, "failed": {"a barrier's change between two contacts on one III–V crystal": "an error in a change of 0.22 eV, against a bar of 0.40 and 0.17 for predicting no change", "a barrier's change between two nitrides or other such compounds on Si or Ge": "an error in a change of 0.36 eV, against a bar of 0.40 and 0.26 for predicting no change"}}, "notes": ["every interface is clean and at 0 K; the search lets the outer 3 to 4 Å of each crystal mix, which for a reactive metal can take up most or all of the contact, as that may be only 11 Å thick", "the search is short and can miss the lowest arrangement, and the barriers have no image lowering or band bending", "the k-mesh is shifted to leave out the zone's centre, so states at a band's very edge aren't sampled; a negative barrier means that the Fermi level lies in the band, and its size is rough", "VASP supplied the band edges' small steps from the k-mesh to the true extrema, and the spin–orbit shift"], "caution": "Some of these results are doubtful; see the notes after them.", "electron_barrier_eV": 1.1, "hole_barrier_eV": 1.15, "hse06_band_gap_eV": 2.26, "interface_energy_J_per_m2": 0.53, "interface_energy_with_no_reservoir_J_per_m2": 0.99, "values_are": "means over the cells", "cells_without_a_result": 0, "barrier_standard_error_eV": 0.07, "barrier_standard_error_is": "from the 0.14 eV by which such a contact's cells usually scatter", "chemical_potentials_against_the_elements_eV": {"Al": -0.75, "P": -0.75, "In": 0.0}, "cells": [{"contact_face": "(100)", "contact_strains_percent": [3.3, -5.3], "area_angstrom2": 63.5, "formula": "Al38In31P44", "electron_barrier_eV": 1.18, "hole_barrier_eV": 1.08, "interface_energy_J_per_m2": 0.52, "rough_electron_barriers_at_the_semiconductors_upper_and_lower_faces_from_the_field_in_its_middle_eV": [1.26, 1.1], "k_mesh": [4, 4, 1], "largest_force_eV_per_angstrom": 0.083, "relaxation_settled": true, "thickest_mixed_layer_angstrom": 1.8, "contact_atoms": 31, "contact_atoms_over_3.6_angstrom_from_the_semiconductors": 19, "structure_from_the_learned_potential": {"lattice_angstrom": [[3.869, 5.472, 0.0], [-7.738, 5.472, 0.0], [1.72, 1.826, 40.106]], "species": ["In", "In", "In", "In", "In", "In", "In", "In", "In", "P", "P", "In", "In", "P", "P", "Al", "Al", "P", "Al", "P", "Al", "P", "Al", "P", "P", "P", "P", "Al", "Al", "Al", "Al", "Al", "Al", "P", "P", "P", "Al", "P", "Al", "P", "Al", "P", "Al", "P", "Al", "P", "Al", "P", "Al", "P", "Al", "P", "Al", "P", "Al", "P", "Al", "P", "Al", "P", "Al", "P", "Al", "P", "Al", "P", "Al", "P", "Al", "P", "Al", "P", "Al", "P", "Al", "P", "Al", "P", "P", "P", "P", "Al", "Al", "Al", "Al", "Al", "Al", "P", "P", "P", "P", "In", "P", "P", "In", "In", "In", "In", "In", "In", "In", "In", "In", "In", "In", "In", "In", "In", "In", "In", "In", "In", "In"], "cartesian_positions_angstrom": [[-2.299, 2.61, -18.375], [-3.743, 9.365, -19.638], [-5.912, 7.26, -18.743], [-1.344, 7.58, -18.563], [-3.608, 6.022, -17.428], [-0.454, 0.397, -17.532], [0.374, 5.065, -17.165], [-5.842, 8.082, -15.826], [-1.927, 8.316, -15.716], [-3.959, 9.83, -15.507], [-3.678, 4.312, -15.53], [-1.38, 3.066, -15.512], [-0.008, 5.355, -13.86], [-5.807, 6.847, -13.548], [-1.979, 6.938, -13.572], [-3.854, 5.534, -13.525], [-3.864, 10.976, -13.473], [2.013, 6.911, -13.581], [-5.792, 8.204, -11.596], [-3.839, 4.134, -11.616], [-1.904, 8.247, -11.605], [-3.864, 9.577, -11.584], [-1.93, 2.733, -11.594], [0.017, 4.072, -11.609], [-5.79, 6.834, -9.666], [-1.918, 6.853, -9.69], [1.941, 6.834, -9.669], [-3.846, 5.485, -9.667], [-3.862, 10.948, -9.649], [0.005, 5.477, -9.69], [-5.796, 8.212, -7.733], [-1.924, 8.207, -7.739], [-1.93, 2.741, -7.738], [-3.858, 9.574, -7.726], [-3.862, 4.108, -7.739], [0.007, 4.114, -7.751], [-3.868, 5.473, -5.804], [-1.933, 6.836, -5.802], [-7.736, 5.475, -5.799], [-5.801, 6.836, -5.8], [0.007, 5.477, -5.802], [-1.928, 1.372, -5.805], [-1.935, 8.208, -3.869], [-3.869, 4.104, -3.869], [1.935, 2.736, -3.869], [-3.869, 9.576, -3.869], [-1.935, 2.736, -3.869], [0.0, 4.104, -3.869], [-3.869, 5.472, -1.935], [-1.935, 6.84, -1.935], [-7.738, 5.472, -1.935], [-5.804, 6.84, -1.935], [0.0, 5.472, -1.935], [-1.935, 1.368, -1.935], [-1.935, 8.208, 0.0], [-3.869, 4.104, 0.0], [-5.804, 8.208, 0.0], [-3.869, 9.576, 0.0], [-1.935, 2.736, 0.0], [0.0, 4.104, 0.0], [-3.869, 5.472, 1.935], [-1.935, 6.84, 1.935], [-7.738, 5.472, 1.935], [-5.804, 6.84, 1.935], [0.0, 5.472, 1.935], [-1.935, 1.368, 1.935], [-1.935, 8.208, 3.869], [-3.869, 4.104, 3.869], [-5.804, 8.208, 3.869], [-3.869, 9.576, 3.869], [-1.935, 2.736, 3.869], [0.0, 4.104, 3.869], [-3.881, 5.469, 5.807], [-1.943, 6.832, 5.801], [-7.742, 5.461, 5.81], [-5.815, 6.836, 5.795], [-0.0, 5.473, 5.815], [-1.93, 1.367, 5.802], [-0.002, 4.101, 7.759], [-3.89, 4.094, 7.737], [-3.874, 9.566, 7.741], [-1.946, 8.193, 7.745], [-5.806, 8.208, 7.729], [-1.948, 2.746, 7.732], [0.008, 5.469, 9.706], [-3.882, 5.443, 9.678], [-3.901, 10.97, 9.639], [-1.951, 6.799, 9.665], [-5.807, 6.808, 9.625], [1.918, 6.857, 9.655], [0.01, 4.279, 11.78], [-1.99, 8.237, 11.77], [-3.924, 9.839, 11.691], [-3.861, 4.3, 11.753], [-5.787, 8.121, 11.828], [-1.934, 2.648, 11.91], [0.637, 5.967, 13.616], [-4.48, 6.071, 13.502], [-7.868, 6.144, 13.572], [-1.89, 7.254, 14.523], [-0.275, 2.62, 15.909], [-6.224, 4.536, 15.486], [2.07, 4.554, 15.996], [-3.24, 5.222, 16.261], [-3.493, 8.19, 17.54], [-0.656, 5.212, 17.826], [-5.962, 6.594, 17.614], [-3.204, 2.088, 16.347], [2.771, 5.159, 18.962], [-2.667, 6.51, 19.96], [-0.375, 2.592, 19.339], [-0.778, 9.099, 18.59], [0.582, 6.713, 20.2]]}, "structure_relaxed_in_r2scan": {"lattice_angstrom": [[3.869, 5.472, 0.0], [-7.738, 5.472, 0.0], [3.075, 1.499, 40.356]], "species": ["In", "In", "In", "In", "In", "In", "In", "In", "In", "P", "P", "In", "In", "P", "P", "Al", "Al", "P", "Al", "P", "Al", "P", "Al", "P", "P", "P", "P", "Al", "Al", "Al", "Al", "Al", "Al", "P", "P", "P", "Al", "P", "Al", "P", "Al", "P", "Al", "P", "Al", "P", "Al", "P", "Al", "P", "Al", "P", "Al", "P", "Al", "P", "Al", "P", "Al", "P", "Al", "P", "Al", "P", "Al", "P", "Al", "P", "Al", "P", "Al", "P", "Al", "P", "Al", "P", "Al", "P", "P", "P", "P", "Al", "Al", "Al", "Al", "Al", "Al", "P", "P", "P", "P", "In", "P", "P", "In", "In", "In", "In", "In", "In", "In", "In", "In", "In", "In", "In", "In", "In", "In", "In", "In", "In", "In"], "cartesian_positions_angstrom": [[-2.053, 2.263, -18.177], [-3.686, 8.66, -19.932], [-6.018, 7.522, -18.414], [-1.135, 7.727, -18.698], [-3.509, 6.176, -17.412], [-0.487, -0.191, -18.001], [0.184, 4.736, -17.93], [-5.906, 8.264, -15.612], [-1.926, 8.284, -15.755], [-3.924, 9.885, -15.606], [-3.738, 4.372, -15.595], [-1.378, 3.262, -15.488], [0.015, 5.313, -13.793], [-5.806, 6.875, -13.479], [-1.958, 6.928, -13.581], [-3.857, 5.559, -13.558], [-3.869, 11.028, -13.542], [2.001, 6.947, -13.657], [-5.786, 8.234, -11.554], [-3.838, 4.143, -11.648], [-1.909, 8.262, -11.635], [-3.861, 9.609, -11.638], [-1.93, 2.729, -11.635], [0.009, 4.069, -11.542], [-5.781, 6.836, -9.654], [-1.922, 6.873, -9.703], [1.936, 6.845, -9.692], [-3.842, 5.483, -9.687], [-3.86, 10.959, -9.686], [-0.0, 5.489, -9.668], [-5.796, 8.216, -7.731], [-1.926, 8.221, -7.751], [-1.927, 2.738, -7.748], [-3.863, 9.588, -7.749], [-3.854, 4.113, -7.751], [0.005, 4.112, -7.738], [-3.862, 5.474, -5.807], [-1.93, 6.849, -5.814], [-7.735, 5.474, -5.805], [-5.798, 6.842, -5.803], [0.002, 5.475, -5.802], [-1.931, 1.372, -5.81], [-1.935, 8.208, -3.869], [-3.869, 4.104, -3.869], [1.935, 2.736, -3.869], [-3.869, 9.576, -3.869], [-1.935, 2.736, -3.869], [0.0, 4.104, -3.869], [-3.869, 5.472, -1.935], [-1.935, 6.84, -1.935], [-7.738, 5.472, -1.935], [-5.804, 6.84, -1.935], [0.0, 5.472, -1.935], [-1.935, 1.368, -1.935], [-1.935, 8.208, 0.0], [-3.869, 4.104, 0.0], [-5.804, 8.208, 0.0], [-3.869, 9.576, 0.0], [-1.935, 2.736, 0.0], [0.0, 4.104, 0.0], [-3.869, 5.472, 1.935], [-1.935, 6.84, 1.935], [-7.738, 5.472, 1.935], [-5.804, 6.84, 1.935], [0.0, 5.472, 1.935], [-1.935, 1.368, 1.935], [-1.935, 8.208, 3.869], [-3.869, 4.104, 3.869], [-5.804, 8.208, 3.869], [-3.869, 9.576, 3.869], [-1.935, 2.736, 3.869], [0.0, 4.104, 3.869], [-3.894, 5.479, 5.804], [-1.956, 6.844, 5.806], [-7.757, 5.48, 5.8], [-5.824, 6.849, 5.798], [-0.019, 5.479, 5.808], [-1.952, 1.376, 5.803], [-0.037, 4.121, 7.752], [-3.914, 4.112, 7.738], [-3.904, 9.588, 7.735], [-1.975, 8.217, 7.741], [-5.841, 8.233, 7.723], [-1.978, 2.765, 7.726], [-0.043, 5.493, 9.689], [-3.934, 5.477, 9.669], [-3.942, 11.014, 9.621], [-1.998, 6.828, 9.655], [-5.853, 6.85, 9.618], [1.862, 6.886, 9.643], [-0.09, 4.355, 11.771], [-2.082, 8.249, 11.787], [-4.005, 9.866, 11.673], [-3.966, 4.354, 11.752], [-5.91, 8.177, 11.833], [-2.04, 2.721, 11.892], [0.597, 6.028, 13.633], [-4.31, 6.25, 13.475], [-7.866, 6.231, 13.451], [-1.741, 7.404, 14.618], [0.075, 2.045, 16.087], [-6.074, 4.728, 15.474], [1.838, 4.369, 15.642], [-3.076, 5.457, 16.428], [-3.878, 8.331, 17.168], [-0.668, 4.572, 17.923], [-5.743, 6.097, 18.124], [-2.427, 1.24, 17.483], [2.819, 4.238, 19.624], [-2.366, 6.803, 19.92], [-0.191, 2.145, 19.533], [-0.789, 8.614, 17.792], [0.712, 6.351, 20.444]]}}, {"contact_face": "(001)", "contact_strains_percent": [5.7, -4.8], "area_angstrom2": 84.7, "formula": "Al46In48P52", "electron_barrier_eV": 1.13, "hole_barrier_eV": 1.13, "interface_energy_J_per_m2": 0.51, "k_mesh": [4, 2, 1], "largest_force_eV_per_angstrom": 0.096, "relaxation_settled": true, "thickest_mixed_layer_angstrom": 0.1, "contact_atoms": 48, "contact_atoms_over_3.6_angstrom_from_the_semiconductors": 32, "structure_from_the_learned_potential": {"lattice_angstrom": [[3.869, 5.472, 0.0], [-11.608, 5.472, 0.0], [-2.561, 5.103, 39.245]], "species": ["In", "In", "In", "In", "In", "In", "In", "In", "In", "In", "In", "In", "In", "In", "In", "In", "P", "P", "P", "P", "Al", "P", "P", "Al", "P", "Al", "P", "Al", "Al", "Al", "Al", "Al", "Al", "P", "P", "P", "P", "Al", "P", "Al", "P", "Al", "P", "Al", "P", "Al", "P", "Al", "P", "Al", "P", "Al", "P", "Al", "P", "Al", "P", "Al", "P", "Al", "P", "Al", "P", "Al", "P", "Al", "P", "Al", "P", "Al", "P", "Al", "P", "Al", "P", "Al", "P", "Al", "P", "Al", "P", "Al", "P", "Al", "P", "Al", "P", "Al", "P", "Al", "P", "Al", "P", "P", "P", "P", "P", "Al", "Al", "Al", "Al", "Al", "Al", "P", "Al", "P", "Al", "P", "P", "Al", "P", "P", "P", "P", "In", "In", "In", "In", "In", "In", "In", "In", "In", "In", "In", "In", "In", "In", "In", "In", "In", "In", "In", "In", "In", "In", "In", "In", "In", "In", "In", "In", "In", "In", "In", "In"], "cartesian_positions_angstrom": [[-7.631, 7.351, -16.122], [-4.297, 7.345, -16.249], [2.629, 4.701, -15.784], [-2.076, 4.516, -15.762], [-6.002, 4.187, -15.646], [-3.724, 2.019, -16.136], [-5.749, 9.91, -15.571], [0.32, 2.724, -15.64], [-2.061, 6.955, -14.044], [0.881, 6.004, -13.624], [-11.351, 6.12, -13.504], [-4.92, 5.969, -13.522], [-8.125, 6.077, -13.456], [-1.928, 2.706, -11.947], [-9.637, 8.133, -11.784], [-5.776, 8.115, -11.771], [0.044, 4.326, -11.823], [-7.686, 9.776, -11.701], [-3.958, 4.269, -11.759], [-7.677, 4.252, -11.654], [-1.934, 8.321, -11.625], [-1.938, 6.86, -9.744], [-1.909, 1.405, -9.689], [0.03, 5.511, -9.747], [-9.658, 6.817, -9.596], [-7.734, 10.96, -9.652], [-5.81, 6.805, -9.584], [-3.872, 5.468, -9.704], [-7.739, 5.453, -9.616], [-1.92, 2.751, -7.751], [-1.92, 8.194, -7.759], [-9.678, 8.232, -7.717], [-5.808, 8.209, -7.7], [0.003, 4.136, -7.79], [-7.738, 9.58, -7.731], [-3.858, 4.101, -7.763], [-7.732, 4.072, -7.711], [-7.738, 5.471, -5.797], [-5.802, 6.829, -5.786], [-3.865, 5.465, -5.814], [-1.928, 6.836, -5.814], [-0.001, 0.008, -5.798], [-9.672, 6.843, -5.798], [0.007, 5.473, -5.818], [-1.931, 1.379, -5.813], [-5.804, 8.208, -3.869], [-7.738, 4.104, -3.869], [-5.804, 2.736, -3.869], [-3.869, 4.104, -3.869], [1.935, 2.736, -3.869], [-7.738, 9.576, -3.869], [-1.935, 2.736, -3.869], [0.0, 4.104, -3.869], [-7.738, 5.472, -1.935], [-5.804, 6.84, -1.935], [-3.869, 5.472, -1.935], [-1.935, 6.84, -1.935], [0.0, 0.0, -1.935], [-9.673, 6.84, -1.935], [0.0, 5.472, -1.935], [-1.935, 1.368, -1.935], [-5.804, 8.208, 0.0], [-7.738, 4.104, 0.0], [-5.804, 2.736, 0.0], [-3.869, 4.104, 0.0], [1.935, 2.736, 0.0], [-7.738, 9.576, 0.0], [-1.935, 2.736, 0.0], [0.0, 4.104, 0.0], [-7.738, 5.472, 1.935], [-5.804, 6.84, 1.935], [-3.869, 5.472, 1.935], [-1.935, 6.84, 1.935], [0.0, 0.0, 1.935], [-9.673, 6.84, 1.935], [0.0, 5.472, 1.935], [-1.935, 1.368, 1.935], [-5.804, 8.208, 3.869], [-7.738, 4.104, 3.869], [-5.804, 2.736, 3.869], [-3.869, 4.104, 3.869], [1.935, 2.736, 3.869], [-7.738, 9.576, 3.869], [-1.935, 2.736, 3.869], [0.0, 4.104, 3.869], [-7.744, 5.469, 5.798], [-5.808, 6.827, 5.784], [-3.868, 5.463, 5.813], [-1.933, 6.834, 5.808], [-0.006, 0.0, 5.809], [-9.678, 6.84, 5.798], [-0.0, 5.466, 5.819], [-1.937, 1.369, 5.81], [-7.745, 4.07, 7.71], [-3.864, 4.097, 7.758], [-7.751, 9.577, 7.751], [-0.009, 4.117, 7.78], [-5.823, 8.206, 7.7], [-9.687, 8.218, 7.726], [-1.93, 8.195, 7.749], [-1.931, 2.734, 7.754], [-7.758, 5.446, 9.618], [-3.884, 5.479, 9.686], [-5.829, 6.801, 9.579], [-7.744, 10.944, 9.692], [-9.674, 6.812, 9.611], [0.006, 5.478, 9.738], [-1.931, 1.377, 9.691], [-1.943, 6.855, 9.724], [-5.825, 2.85, 11.592], [-7.712, 4.226, 11.648], [-3.97, 4.259, 11.722], [-7.73, 9.772, 11.764], [0.004, 4.302, 11.812], [-5.828, 8.1, 11.77], [-9.676, 8.11, 11.815], [-1.963, 2.688, 11.942], [-7.896, 6.09, 13.446], [-4.767, 5.982, 13.498], [-11.055, 6.06, 13.582], [0.982, 5.957, 13.59], [-1.915, 7.026, 14.046], [1.784, 4.175, 15.769], [-3.556, 2.524, 16.002], [-5.608, 9.974, 15.676], [-6.147, 4.281, 15.588], [-1.484, 4.76, 15.936], [-0.422, 1.867, 16.039], [-4.191, 7.311, 16.149], [-7.577, 7.662, 15.983], [-1.456, 4.113, 18.951], [-4.454, 4.936, 18.084], [-5.82, 7.94, 18.817], [-7.536, 10.528, 18.076], [0.959, 5.956, 18.157], [-1.985, 7.357, 18.344], [-7.797, 5.373, 18.105], [-9.91, 7.926, 18.414], [1.341, 4.19, 20.984], [-1.367, 5.914, 21.383], [-4.424, 6.217, 20.979], [-6.794, 9.866, 21.089], [-0.971, 1.468, 20.376], [-3.914, 3.097, 20.621], [-7.117, 3.758, 20.652], [-8.358, 6.729, 20.911]]}, "structure_relaxed_in_r2scan": {"lattice_angstrom": [[3.869, 5.472, 0.0], [-11.608, 5.472, 0.0], [-2.301, 5.146, 39.11]], "species": ["In", "In", "In", "In", "In", "In", "In", "In", "In", "In", "In", "In", "In", "In", "In", "In", "P", "P", "P", "P", "Al", "P", "P", "Al", "P", "Al", "P", "Al", "Al", "Al", "Al", "Al", "Al", "P", "P", "P", "P", "Al", "P", "Al", "P", "Al", "P", "Al", "P", "Al", "P", "Al", "P", "Al", "P", "Al", "P", "Al", "P", "Al", "P", "Al", "P", "Al", "P", "Al", "P", "Al", "P", "Al", "P", "Al", "P", "Al", "P", "Al", "P", "Al", "P", "Al", "P", "Al", "P", "Al", "P", "Al", "P", "Al", "P", "Al", "P", "Al", "P", "Al", "P", "Al", "P", "P", "P", "P", "P", "Al", "Al", "Al", "Al", "Al", "Al", "P", "Al", "P", "Al", "P", "P", "Al", "P", "P", "P", "P", "In", "In", "In", "In", "In", "In", "In", "In", "In", "In", "In", "In", "In", "In", "In", "In", "In", "In", "In", "In", "In", "In", "In", "In", "In", "In", "In", "In", "In", "In", "In", "In"], "cartesian_positions_angstrom": [[-7.71, 7.475, -16.026], [-4.372, 7.356, -16.239], [2.635, 4.741, -15.784], [-2.034, 4.558, -15.8], [-6.07, 4.178, -15.603], [-3.736, 2.11, -16.158], [-5.748, 9.89, -15.487], [0.32, 2.704, -15.705], [-2.032, 6.954, -14.064], [0.921, 5.989, -13.671], [-11.331, 6.139, -13.478], [-4.91, 5.946, -13.524], [-8.098, 6.072, -13.452], [-1.927, 2.705, -11.965], [-9.63, 8.128, -11.795], [-5.758, 8.118, -11.785], [0.048, 4.327, -11.849], [-7.683, 9.758, -11.701], [-3.953, 4.254, -11.749], [-7.655, 4.235, -11.656], [-1.918, 8.293, -11.62], [-1.928, 6.848, -9.732], [-1.903, 1.392, -9.699], [0.039, 5.5, -9.762], [-9.651, 6.806, -9.597], [-7.726, 10.95, -9.654], [-5.8, 6.798, -9.588], [-3.863, 5.462, -9.706], [-7.726, 5.448, -9.624], [-1.914, 2.743, -7.765], [-1.915, 8.191, -7.761], [-9.673, 8.225, -7.725], [-5.801, 8.206, -7.71], [0.009, 4.131, -7.799], [-7.732, 9.573, -7.731], [-3.851, 4.096, -7.765], [-7.724, 4.072, -7.714], [-7.735, 5.471, -5.801], [-5.797, 6.83, -5.789], [-3.861, 5.463, -5.818], [-1.924, 6.835, -5.814], [0.001, 0.006, -5.802], [-9.671, 6.844, -5.8], [0.01, 5.468, -5.826], [-1.928, 1.379, -5.817], [-5.804, 8.208, -3.869], [-7.738, 4.104, -3.869], [-5.804, 2.736, -3.869], [-3.869, 4.104, -3.869], [1.935, 2.736, -3.869], [-7.738, 9.576, -3.869], [-1.935, 2.736, -3.869], [0.0, 4.104, -3.869], [-7.738, 5.472, -1.935], [-5.804, 6.84, -1.935], [-3.869, 5.472, -1.935], [-1.935, 6.84, -1.935], [0.0, 0.0, -1.935], [-9.673, 6.84, -1.935], [0.0, 5.472, -1.935], [-1.935, 1.368, -1.935], [-5.804, 8.208, 0.0], [-7.738, 4.104, 0.0], [-5.804, 2.736, 0.0], [-3.869, 4.104, 0.0], [1.935, 2.736, 0.0], [-7.738, 9.576, 0.0], [-1.935, 2.736, 0.0], [0.0, 4.104, 0.0], [-7.738, 5.472, 1.935], [-5.804, 6.84, 1.935], [-3.869, 5.472, 1.935], [-1.935, 6.84, 1.935], [0.0, 0.0, 1.935], [-9.673, 6.84, 1.935], [0.0, 5.472, 1.935], [-1.935, 1.368, 1.935], [-5.804, 8.208, 3.869], [-7.738, 4.104, 3.869], [-5.804, 2.736, 3.869], [-3.869, 4.104, 3.869], [1.935, 2.736, 3.869], [-7.738, 9.576, 3.869], [-1.935, 2.736, 3.869], [0.0, 4.104, 3.869], [-7.746, 5.472, 5.801], [-5.808, 6.83, 5.79], [-3.869, 5.465, 5.817], [-1.932, 6.836, 5.812], [-0.006, 0.001, 5.814], [-9.679, 6.845, 5.803], [0.001, 5.466, 5.825], [-1.937, 1.375, 5.814], [-7.743, 4.073, 7.713], [-3.862, 4.1, 7.766], [-7.75, 9.579, 7.758], [-0.009, 4.123, 7.793], [-5.823, 8.209, 7.71], [-9.687, 8.22, 7.736], [-1.929, 8.2, 7.754], [-1.929, 2.734, 7.763], [-7.763, 5.452, 9.621], [-3.886, 5.486, 9.693], [-5.833, 6.801, 9.585], [-7.744, 10.943, 9.705], [-9.679, 6.817, 9.617], [0.008, 5.482, 9.758], [-1.931, 1.372, 9.689], [-1.943, 6.858, 9.721], [-5.824, 2.851, 11.591], [-7.718, 4.218, 11.644], [-3.981, 4.275, 11.733], [-7.74, 9.774, 11.789], [-0.006, 4.319, 11.842], [-5.833, 8.105, 11.791], [-9.694, 8.107, 11.849], [-1.976, 2.696, 11.941], [-7.856, 6.091, 13.441], [-4.752, 5.973, 13.547], [-11.065, 6.085, 13.596], [0.979, 5.989, 13.622], [-1.927, 7.063, 14.057], [1.734, 4.162, 15.83], [-3.598, 2.522, 16.028], [-5.636, 9.981, 15.661], [-6.152, 4.288, 15.63], [-1.491, 4.742, 15.905], [-0.486, 1.842, 16.061], [-4.208, 7.363, 16.157], [-7.613, 7.672, 16.013], [-1.472, 4.085, 18.902], [-4.443, 4.935, 18.07], [-5.905, 7.901, 18.825], [-7.555, 10.537, 18.088], [0.949, 5.991, 18.173], [-2.01, 7.304, 18.36], [-7.891, 5.406, 18.048], [-10.036, 7.932, 18.461], [1.42, 4.198, 20.946], [-1.289, 5.802, 21.321], [-4.276, 6.152, 20.865], [-6.715, 9.931, 21.049], [-1.015, 1.441, 20.358], [-3.901, 3.046, 20.558], [-7.163, 3.752, 20.481], [-8.215, 6.708, 20.866]]}}, {"contact_face": "(001)", "contact_strains_percent": [3.3, -2.6], "area_angstrom2": 63.5, "formula": "Al38In36P42", "electron_barrier_eV": 1.07, "hole_barrier_eV": 1.19, "interface_energy_J_per_m2": 0.53, "k_mesh": [4, 4, 1], "largest_force_eV_per_angstrom": 0.065, "relaxation_settled": true, "thickest_mixed_layer_angstrom": 0.0, "contact_atoms": 36, "contact_atoms_over_3.6_angstrom_from_the_semiconductors": 24, "structure_from_the_learned_potential": {"lattice_angstrom": [[3.869, 5.472, 0.0], [-7.738, 5.472, 0.0], [-0.374, 1.877, 41.355]], "species": ["In", "In", "In", "In", "In", "In", "In", "In", "In", "In", "In", "In", "P", "P", "P", "Al", "P", "P", "Al", "Al", "P", "Al", "Al", "Al", "Al", "P", "P", "P", "Al", "P", "Al", "P", "Al", "P", "Al", "P", "Al", "P", "Al", "P", "Al", "P", "Al", "P", "Al", "P", "Al", "P", "Al", "P", "Al", "P", "Al", "P", "Al", "P", "Al", "P", "Al", "P", "Al", "P", "Al", "P", "Al", "P", "Al", "P", "Al", "P", "P", "P", "P", "Al", "Al", "Al", "Al", "Al", "Al", "P", "P", "P", "P", "P", "Al", "P", "Al", "Al", "Al", "P", "In", "P", "P", "In", "In", "In", "In", "In", "In", "In", "In", "In", "In", "In", "In", "In", "In", "In", "In", "In", "In", "In", "In", "In", "In", "In"], "cartesian_positions_angstrom": [[-0.039, 7.577, -16.105], [-0.318, 1.612, -16.356], [-4.854, 5.141, -16.1], [-3.172, 8.461, -15.746], [1.765, 4.322, -15.695], [-1.689, 4.268, -15.679], [-5.805, 7.224, -14.143], [-3.113, 5.97, -13.594], [3.114, 6.038, -13.494], [0.011, 6.0, -13.559], [-1.914, 8.147, -11.909], [-1.923, 2.634, -11.768], [-3.826, 4.296, -11.764], [-3.922, 9.732, -11.726], [0.059, 4.248, -11.649], [-5.794, 8.344, -11.596], [-5.794, 6.87, -9.732], [-1.921, 6.853, -9.664], [-3.851, 5.492, -9.71], [-3.856, 10.952, -9.686], [1.937, 6.803, -9.584], [-0.006, 5.474, -9.63], [-5.793, 8.21, -7.752], [-1.926, 8.217, -7.737], [-1.939, 2.747, -7.707], [-3.868, 4.12, -7.766], [-3.856, 9.578, -7.752], [0.002, 4.091, -7.72], [-3.866, 5.474, -5.811], [-1.93, 6.842, -5.807], [-7.735, 5.472, -5.809], [-5.798, 6.842, -5.814], [0.002, 5.472, -5.797], [-1.935, 1.364, -5.791], [-1.935, 8.208, -3.869], [-3.869, 4.104, -3.869], [1.935, 2.736, -3.869], [-3.869, 9.576, -3.869], [-1.935, 2.736, -3.869], [0.0, 4.104, -3.869], [-3.869, 5.472, -1.935], [-1.935, 6.84, -1.935], [-7.738, 5.472, -1.935], [-5.804, 6.84, -1.935], [0.0, 5.472, -1.935], [-1.935, 1.368, -1.935], [-1.935, 8.208, 0.0], [-3.869, 4.104, 0.0], [-5.804, 8.208, 0.0], [-3.869, 9.576, 0.0], [-1.935, 2.736, 0.0], [0.0, 4.104, 0.0], [-3.869, 5.472, 1.935], [-1.935, 6.84, 1.935], [-7.738, 5.472, 1.935], [-5.804, 6.84, 1.935], [0.0, 5.472, 1.935], [-1.935, 1.368, 1.935], [-1.935, 8.208, 3.869], [-3.869, 4.104, 3.869], [-5.804, 8.208, 3.869], [-3.869, 9.576, 3.869], [-1.935, 2.736, 3.869], [0.0, 4.104, 3.869], [-3.872, 5.471, 5.804], [-1.939, 6.843, 5.811], [-7.739, 5.469, 5.809], [-5.805, 6.839, 5.808], [-0.006, 5.473, 5.796], [-1.938, 1.361, 5.799], [-0.01, 4.096, 7.721], [-3.87, 4.098, 7.738], [-3.874, 9.573, 7.75], [-1.94, 2.726, 7.733], [-5.81, 8.204, 7.747], [-1.94, 8.207, 7.752], [-0.019, 5.47, 9.645], [-3.872, 10.938, 9.691], [-3.874, 5.469, 9.671], [1.922, 6.816, 9.661], [-5.802, 6.833, 9.686], [-1.948, 6.846, 9.698], [-0.018, 4.051, 11.52], [-3.874, 4.1, 11.593], [-1.961, 2.719, 11.58], [-3.881, 9.593, 11.665], [-5.81, 8.202, 11.62], [-1.937, 8.215, 11.641], [-7.759, 5.596, 13.528], [1.964, 6.97, 13.608], [-0.017, 5.35, 13.705], [-5.879, 6.973, 13.651], [-1.924, 7.012, 13.688], [-3.876, 5.384, 13.843], [-1.938, 3.265, 15.527], [1.166, 3.272, 15.419], [-1.173, 8.678, 15.515], [-3.835, 9.94, 16.068], [-0.083, 6.847, 17.595], [-0.13, 1.613, 17.66], [-5.299, 5.35, 17.968], [-3.247, 7.593, 17.903], [1.659, 4.496, 18.169], [-2.203, 4.556, 18.222], [-6.073, 7.594, 20.199], [-2.973, 6.569, 20.901], [-0.343, 4.589, 20.713], [-3.782, 9.919, 20.394], [-0.821, 8.664, 20.015], [1.946, 7.148, 20.148], [-0.678, 1.144, 22.937], [-5.483, 5.514, 22.48], [-2.823, 3.746, 22.501], [1.773, 3.704, 23.016], [-2.913, 8.231, 23.429], [-0.276, 6.482, 23.105]]}, "structure_relaxed_in_r2scan": {"lattice_angstrom": [[3.869, 5.472, 0.0], [-7.738, 5.472, 0.0], [-0.226, 1.826, 41.376]], "species": ["In", "In", "In", "In", "In", "In", "In", "In", "In", "In", "In", "In", "P", "P", "P", "Al", "P", "P", "Al", "Al", "P", "Al", "Al", "Al", "Al", "P", "P", "P", "Al", "P", "Al", "P", "Al", "P", "Al", "P", "Al", "P", "Al", "P", "Al", "P", "Al", "P", "Al", "P", "Al", "P", "Al", "P", "Al", "P", "Al", "P", "Al", "P", "Al", "P", "Al", "P", "Al", "P", "Al", "P", "Al", "P", "Al", "P", "Al", "P", "P", "P", "P", "Al", "Al", "Al", "Al", "Al", "Al", "P", "P", "P", "P", "P", "Al", "P", "Al", "Al", "Al", "P", "In", "P", "P", "In", "In", "In", "In", "In", "In", "In", "In", "In", "In", "In", "In", "In", "In", "In", "In", "In", "In", "In", "In", "In", "In", "In"], "cartesian_positions_angstrom": [[-0.084, 7.509, -16.149], [-0.292, 1.651, -16.328], [-4.878, 5.147, -16.123], [-3.148, 8.474, -15.808], [1.802, 4.372, -15.678], [-1.804, 4.248, -15.646], [-5.789, 7.227, -14.17], [-3.125, 6.013, -13.564], [3.139, 6.016, -13.501], [0.001, 6.008, -13.542], [-1.912, 8.147, -11.9], [-1.909, 2.622, -11.787], [-3.822, 4.282, -11.773], [-3.912, 9.73, -11.7], [0.073, 4.219, -11.643], [-5.77, 8.333, -11.597], [-5.783, 6.86, -9.729], [-1.911, 6.836, -9.659], [-3.841, 5.481, -9.718], [-3.849, 10.952, -9.68], [1.941, 6.796, -9.584], [0.005, 5.461, -9.635], [-5.785, 8.207, -7.762], [-1.92, 8.211, -7.744], [-1.935, 2.744, -7.718], [-3.864, 4.118, -7.768], [-3.848, 9.577, -7.75], [0.009, 4.085, -7.722], [-3.864, 5.472, -5.815], [-1.926, 6.841, -5.807], [-7.732, 5.473, -5.81], [-5.795, 6.844, -5.817], [0.006, 5.47, -5.801], [-1.932, 1.366, -5.793], [-1.935, 8.208, -3.869], [-3.869, 4.104, -3.869], [1.935, 2.736, -3.869], [-3.869, 9.576, -3.869], [-1.935, 2.736, -3.869], [0.0, 4.104, -3.869], [-3.869, 5.472, -1.935], [-1.935, 6.84, -1.935], [-7.738, 5.472, -1.935], [-5.804, 6.84, -1.935], [0.0, 5.472, -1.935], [-1.935, 1.368, -1.935], [-1.935, 8.208, 0.0], [-3.869, 4.104, 0.0], [-5.804, 8.208, 0.0], [-3.869, 9.576, 0.0], [-1.935, 2.736, 0.0], [0.0, 4.104, 0.0], [-3.869, 5.472, 1.935], [-1.935, 6.84, 1.935], [-7.738, 5.472, 1.935], [-5.804, 6.84, 1.935], [0.0, 5.472, 1.935], [-1.935, 1.368, 1.935], [-1.935, 8.208, 3.869], [-3.869, 4.104, 3.869], [-5.804, 8.208, 3.869], [-3.869, 9.576, 3.869], [-1.935, 2.736, 3.869], [0.0, 4.104, 3.869], [-3.871, 5.47, 5.805], [-1.938, 6.843, 5.81], [-7.739, 5.468, 5.811], [-5.804, 6.841, 5.809], [-0.006, 5.471, 5.798], [-1.937, 1.361, 5.798], [-0.01, 4.098, 7.723], [-3.87, 4.099, 7.737], [-3.871, 9.574, 7.753], [-1.939, 2.726, 7.731], [-5.81, 8.207, 7.748], [-1.938, 8.206, 7.753], [-0.021, 5.473, 9.648], [-3.868, 10.938, 9.694], [-3.872, 5.469, 9.669], [1.926, 6.812, 9.653], [-5.8, 6.835, 9.684], [-1.949, 6.847, 9.7], [-0.021, 4.049, 11.511], [-3.876, 4.093, 11.574], [-1.962, 2.721, 11.563], [-3.874, 9.589, 11.66], [-5.81, 8.209, 11.613], [-1.93, 8.208, 11.649], [-7.753, 5.606, 13.509], [1.954, 6.956, 13.584], [-0.023, 5.344, 13.716], [-5.877, 6.982, 13.638], [-1.931, 7.015, 13.709], [-3.883, 5.382, 13.825], [-1.95, 3.278, 15.468], [1.206, 3.277, 15.428], [-1.188, 8.726, 15.506], [-3.826, 10.008, 16.08], [-0.127, 6.824, 17.594], [-0.109, 1.679, 17.677], [-5.23, 5.389, 17.985], [-3.213, 7.66, 17.938], [1.706, 4.475, 18.18], [-2.205, 4.525, 18.203], [-6.175, 7.584, 20.278], [-3.129, 6.559, 20.883], [-0.401, 4.729, 20.723], [-3.771, 9.926, 20.435], [-0.812, 8.655, 20.034], [1.945, 7.157, 20.186], [-0.735, 1.15, 23.018], [-5.567, 5.5, 22.551], [-2.854, 3.734, 22.459], [1.878, 3.654, 22.997], [-2.833, 8.138, 23.412], [-0.217, 6.396, 23.207]]}}, {"contact_face": "(112)", "contact_strains_percent": [3.3, -1.2], "area_angstrom2": 63.5, "formula": "Al35In33P40", "electron_barrier_eV": 1.03, "hole_barrier_eV": 1.22, "interface_energy_J_per_m2": 0.57, "rough_electron_barriers_at_the_semiconductors_upper_and_lower_faces_from_the_field_in_its_middle_eV": [1.12, 0.95], "k_mesh": [4, 4, 1], "largest_force_eV_per_angstrom": 0.051, "relaxation_settled": true, "thickest_mixed_layer_angstrom": 1.8, "contact_atoms": 33, "contact_atoms_over_3.6_angstrom_from_the_semiconductors": 21, "structure_from_the_learned_potential": {"lattice_angstrom": [[3.869, 5.472, 0.0], [-7.738, 5.472, 0.0], [1.386, 4.268, 38.928]], "species": ["In", "In", "In", "In", "In", "In", "In", "P", "In", "In", "P", "Al", "P", "Al", "P", "P", "P", "Al", "Al", "P", "Al", "Al", "Al", "Al", "P", "P", "P", "Al", "P", "Al", "P", "Al", "P", "Al", "P", "Al", "P", "Al", "P", "Al", "P", "Al", "P", "Al", "P", "Al", "P", "Al", "P", "Al", "P", "Al", "P", "Al", "P", "Al", "P", "Al", "P", "Al", "P", "Al", "P", "Al", "P", "Al", "P", "Al", "P", "P", "P", "P", "Al", "Al", "Al", "Al", "Al", "P", "P", "P", "Al", "P", "P", "In", "P", "In", "In", "In", "In", "In", "In", "In", "In", "In", "In", "In", "In", "In", "In", "In", "In", "In", "In", "In", "In", "In", "In", "In"], "cartesian_positions_angstrom": [[-2.426, 2.752, -15.887], [-0.603, 5.242, -16.412], [-4.101, 5.284, -16.096], [-4.206, 9.205, -16.15], [2.03, 1.842, -14.348], [-4.009, 10.966, -13.874], [-3.28, 6.032, -13.396], [1.756, 7.084, -13.612], [-0.379, 5.728, -13.556], [-1.919, 8.123, -11.795], [-3.79, 4.216, -11.651], [-5.776, 8.272, -11.686], [-3.916, 9.689, -11.655], [-1.94, 2.793, -11.586], [0.002, 4.1, -11.607], [-5.784, 6.875, -9.747], [1.92, 6.849, -9.688], [-3.868, 5.477, -9.651], [-3.859, 10.994, -9.693], [-1.915, 6.801, -9.609], [0.01, 5.448, -9.647], [-5.784, 8.214, -7.767], [-1.938, 2.736, -7.74], [-1.932, 8.212, -7.719], [-3.857, 9.597, -7.766], [-3.872, 4.103, -7.73], [0.01, 4.084, -7.725], [-3.867, 5.474, -5.799], [-1.931, 6.836, -5.795], [-7.733, 5.475, -5.81], [-5.795, 6.845, -5.822], [0.004, 5.468, -5.801], [-1.934, 1.366, -5.806], [-1.935, 8.208, -3.869], [-3.869, 4.104, -3.869], [1.935, 2.736, -3.869], [-3.869, 9.576, -3.869], [-1.935, 2.736, -3.869], [0.0, 4.104, -3.869], [-3.869, 5.472, -1.935], [-1.935, 6.84, -1.935], [-7.738, 5.472, -1.935], [-5.804, 6.84, -1.935], [0.0, 5.472, -1.935], [-1.935, 1.368, -1.935], [-1.935, 8.208, 0.0], [-3.869, 4.104, 0.0], [-5.804, 8.208, 0.0], [-3.869, 9.576, 0.0], [-1.935, 2.736, 0.0], [0.0, 4.104, 0.0], [-3.869, 5.472, 1.935], [-1.935, 6.84, 1.935], [-7.738, 5.472, 1.935], [-5.804, 6.84, 1.935], [0.0, 5.472, 1.935], [-1.935, 1.368, 1.935], [-1.935, 8.208, 3.869], [-3.869, 4.104, 3.869], [-5.804, 8.208, 3.869], [-3.869, 9.576, 3.869], [-1.935, 2.736, 3.869], [0.0, 4.104, 3.869], [-3.873, 5.464, 5.824], [-1.935, 6.832, 5.8], [-7.75, 5.475, 5.797], [-5.808, 6.83, 5.805], [0.001, 5.468, 5.801], [-1.942, 1.372, 5.799], [-0.001, 4.088, 7.73], [-3.885, 9.562, 7.718], [-3.88, 4.11, 7.794], [-1.946, 2.748, 7.726], [-1.947, 8.219, 7.718], [-5.809, 8.189, 7.744], [-0.021, 5.5, 9.62], [-3.893, 10.929, 9.636], [1.931, 6.825, 9.62], [-1.953, 6.836, 9.622], [-5.815, 6.793, 9.675], [-3.859, 5.472, 9.758], [-0.1, 4.39, 11.675], [-3.874, 9.758, 11.667], [-5.904, 8.247, 11.763], [-3.846, 4.295, 11.842], [-1.932, 2.617, 11.85], [-1.929, 8.158, 11.787], [0.812, 5.801, 13.643], [-0.046, 0.555, 13.569], [-3.849, 4.694, 14.416], [1.343, 2.94, 14.739], [-1.92, 7.13, 14.41], [-1.072, 4.381, 15.796], [-4.327, 7.087, 16.265], [-3.151, 2.136, 16.077], [-6.49, 4.426, 15.774], [3.154, 6.257, 17.148], [-1.342, 8.51, 18.02], [1.521, 3.705, 17.836], [-3.72, 7.059, 19.089], [-3.316, 12.582, 19.817], [1.408, 8.41, 19.441], [-4.574, 9.781, 20.395], [-1.02, 5.514, 18.508], [-4.025, 6.96, 22.113], [-0.204, 4.733, 21.206], [-1.275, 10.229, 20.319], [2.029, 6.714, 21.99]]}, "structure_relaxed_in_r2scan": {"lattice_angstrom": [[3.869, 5.472, 0.0], [-7.738, 5.472, 0.0], [1.622, 4.537, 38.839]], "species": ["In", "In", "In", "In", "In", "In", "In", "P", "In", "In", "P", "Al", "P", "Al", "P", "P", "P", "Al", "Al", "P", "Al", "Al", "Al", "Al", "P", "P", "P", "Al", "P", "Al", "P", "Al", "P", "Al", "P", "Al", "P", "Al", "P", "Al", "P", "Al", "P", "Al", "P", "Al", "P", "Al", "P", "Al", "P", "Al", "P", "Al", "P", "Al", "P", "Al", "P", "Al", "P", "Al", "P", "Al", "P", "Al", "P", "Al", "P", "P", "P", "P", "Al", "Al", "Al", "Al", "Al", "P", "P", "P", "Al", "P", "P", "In", "P", "In", "In", "In", "In", "In", "In", "In", "In", "In", "In", "In", "In", "In", "In", "In", "In", "In", "In", "In", "In", "In", "In", "In"], "cartesian_positions_angstrom": [[-2.458, 2.521, -16.06], [-0.886, 5.114, -16.36], [-3.966, 5.186, -16.105], [-4.169, 9.178, -16.103], [2.053, 1.83, -14.334], [-3.976, 10.988, -13.883], [-3.123, 6.098, -13.478], [1.774, 7.11, -13.649], [-0.19, 5.545, -13.614], [-1.924, 8.167, -11.806], [-3.792, 4.272, -11.728], [-5.788, 8.255, -11.632], [-3.948, 9.695, -11.658], [-1.975, 2.796, -11.608], [-0.009, 4.066, -11.546], [-5.79, 6.847, -9.723], [1.909, 6.864, -9.694], [-3.862, 5.468, -9.685], [-3.882, 10.987, -9.694], [-1.922, 6.809, -9.618], [0.006, 5.464, -9.632], [-5.792, 8.21, -7.763], [-1.944, 2.738, -7.743], [-1.938, 8.22, -7.734], [-3.868, 9.597, -7.765], [-3.874, 4.108, -7.747], [0.005, 4.086, -7.72], [-3.87, 5.473, -5.806], [-1.936, 6.843, -5.804], [-7.738, 5.472, -5.81], [-5.8, 6.844, -5.818], [-0.0, 5.473, -5.799], [-1.936, 1.369, -5.808], [-1.935, 8.208, -3.869], [-3.869, 4.104, -3.869], [1.935, 2.736, -3.869], [-3.869, 9.576, -3.869], [-1.935, 2.736, -3.869], [0.0, 4.104, -3.869], [-3.869, 5.472, -1.935], [-1.935, 6.84, -1.935], [-7.738, 5.472, -1.935], [-5.804, 6.84, -1.935], [0.0, 5.472, -1.935], [-1.935, 1.368, -1.935], [-1.935, 8.208, 0.0], [-3.869, 4.104, 0.0], [-5.804, 8.208, 0.0], [-3.869, 9.576, 0.0], [-1.935, 2.736, 0.0], [0.0, 4.104, 0.0], [-3.869, 5.472, 1.935], [-1.935, 6.84, 1.935], [-7.738, 5.472, 1.935], [-5.804, 6.84, 1.935], [0.0, 5.472, 1.935], [-1.935, 1.368, 1.935], [-1.935, 8.208, 3.869], [-3.869, 4.104, 3.869], [-5.804, 8.208, 3.869], [-3.869, 9.576, 3.869], [-1.935, 2.736, 3.869], [0.0, 4.104, 3.869], [-3.881, 5.456, 5.818], [-1.944, 6.821, 5.787], [-7.758, 5.457, 5.818], [-5.818, 6.82, 5.794], [-0.005, 5.458, 5.823], [-1.944, 1.365, 5.811], [-0.011, 4.082, 7.766], [-3.9, 9.53, 7.744], [-3.891, 4.072, 7.754], [-1.949, 2.721, 7.76], [-1.956, 8.186, 7.715], [-5.836, 8.169, 7.735], [0.0, 5.447, 9.712], [-3.925, 10.875, 9.69], [1.926, 6.811, 9.669], [-1.956, 6.76, 9.583], [-5.851, 6.748, 9.621], [-3.894, 5.446, 9.685], [-0.077, 4.346, 11.813], [-3.982, 9.677, 11.749], [-5.975, 8.066, 11.818], [-3.908, 4.228, 11.709], [-1.975, 2.604, 11.947], [-2.0, 8.105, 11.713], [1.077, 5.789, 13.674], [0.618, 0.462, 13.535], [-4.004, 4.896, 14.177], [1.076, 2.997, 15.314], [-1.913, 7.072, 14.305], [-1.364, 4.485, 15.816], [-4.262, 7.114, 16.312], [-3.372, 2.278, 15.983], [-6.276, 4.137, 15.907], [2.966, 6.03, 16.316], [-1.017, 8.891, 18.342], [1.729, 3.975, 18.174], [-3.434, 7.413, 19.102], [-3.773, 12.564, 19.046], [1.551, 8.774, 19.555], [-4.438, 9.84, 20.621], [-0.869, 5.818, 18.365], [-3.777, 7.082, 22.234], [0.035, 4.844, 21.067], [-1.497, 10.997, 20.217], [2.34, 7.035, 21.932]]}}], "notes_on_the_results": {"notes": ["in cells 1, 2, 3 and 4 the two interfaces together are rich in the semiconductor's anions, as the search could choose among a face's endings and add atoms; a real contact with fewer to draw on could have another barrier", "in 2 of its 4 cells the two crystals have mixed, so the interface isn't abrupt: the barrier there is that of the mixed layer found, and not of the contact's own crystal and face, and the interface energy includes the heat of that reaction, as far as this thin cell and short search let it go", "the search could add or remove atoms at the chemical potentials given, as if from a reservoir, and the interface energy includes what that gained; had the two crystals been their only source, with pure elements left over, the same cells would give 0.99 J/m², or less if those elements reacted in turn", "in cells 1, 2, 3 and 4 the thin contact has sheared, changed its structure or lost its order, as most atoms in its middle have left its crystal's sites, and the interface energy includes what that gained", "the learned potential has this contact's own cell up to 4% from r²SCAN's, so its choice of cells, and the strain energy that the interface energy rests on, are less sure"]}, "run_times": ["structure search with the learned potential PET-MAD, 7 runs (76 to 155 atoms): 441 to 696 s each on 16 vCPUs (AMD EPYC, Intel Xeon).", "r²SCAN relaxation in our DFT code, 4 runs (108 to 146 atoms): 88 to 311 s each on 16 vCPUs (AMD EPYC).", "r²SCAN single point in our DFT code (113 atoms): 462 s on 16 vCPUs (Intel Xeon).", "r²SCAN single point in our DFT code, 3 runs (108 to 146 atoms): 95 to 122 s each on 16 vCPUs (AMD EPYC)."]}